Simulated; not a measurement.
{"formula": "EuSe2", "space_group": "I4/mcm", "property": "relaxed structure and ground state", "method": {"name": "HSEsol", "program": "our DFT code", "in_general": "The crystal is relaxed with density functional theory in our DFT code, a plane-wave PAW code, using HSEsol, a hybrid of PBEsol with a quarter of exact exchange at short range, with spin. DFT starts from a learned potential's guess (PET-MAD or PET-OMat) where that lies near the starting structure, and from the starting structure too where the guess goes far. A few collinear magnetic orders are tried wherever a moment survives, and the relaxation keeps the starting symmetry unless such an order lowers it. All this is at 0 K, for perfectly ordered crystals, without zero-point energy, spin–orbit coupling, a Hubbard U or long-range dispersion forces. Here r²SCAN relaxes each crystal first and searches its magnetic orders. HSEsol then relaxes it again on a coarser k-mesh, and its energy is corrected to the usual mesh by the change that r²SCAN shows between the two. In HSE06, where we tested it, that leaves an error of about 2 meV per atom in an insulator, and up to 20 in a metal. Where both functionals give a crystal no moments and a gap of over 0.15 eV, and r²SCAN shows that the coarser mesh displaces its structure, that is corrected in the same way.", "caveats": ["With divalent europium a hybrid's gap can depend on the code. In HSE06, on the same structures of 18 such crystals, VASP's gap was 6 to about 75% narrower than that of our DFT code, with a median of 13%. The difference was mostly about 0.2 eV, so it matters most in narrow gaps. Our DFT code is probably nearer to HSE06's own result, since its all-electron and PAW gaps agreed within 3% in three such crystals, though no independent code has confirmed that.", "HSEsol keeps HSE06's screening length, which HSE06's authors chose partly by its agreement with 13 solids' measured band gaps, and this crystal may have been among them."]}, "notes": ["Eu's 4f electrons are in the valence. Functionals often place such levels poorly, and we haven't tested HSEsol on them."], "caution": "Some of these results are doubtful; see the notes after them.", "values": {"volume_Å3_per_atom": 25.79, "density_g_per_cm3": 6.65, "formation_energy_eV_per_atom": -1.539, "band_gap_eV": 0.62, "least_direct_gap_eV": 1.42, "magnetic_order": "ferromagnetic", "net_spin_moment_μB_per_formula_unit": 7.0, "largest_atomic_spin_moment_μB": 6.91}, "structure": {"cell": {"a": 6.317, "c": 7.756}, "sites": [["Eu", "4a", 0, 0, 0.25], ["Se", "8h", 0.1333, 0.6333, 0]], "relaxed_in": "HSEsol", "starting_structure": "a calculated one from the Alexandria database", "before_relaxation": {"space_group": "I4/mcm", "cell": {"a": 6.371, "c": 7.768}, "sites": [["Eu", "4a", 0, 0, 0.25], ["Se", "8h", 0.1379, 0.6379, 0]]}}, "notes_on_the_results": {"notes": ["Relaxed EuSe₂: space group I4/mcm, 6 atoms in the primitive cell, 25.79 Å³ per atom, 6.65 g/cm³", "Neighbours: Eu has 8 Se at 3.14 Å [distorted EuSe₈ square antiprism]. Se has 1 Se at 2.38 Å and 4 Eu at 3.14 Å. The shortest Eu–Eu distance is 3.88 Å.", "Formation energy: −1.539 eV per atom, from distorted bcc Eu (space group Cmme, antiferromagnetic in the lowest state that our search found in HSEsol) and trigonal Se (space group P3_121).", "Magnetism: undecided, since HSEsol can't rank its best parallel and opposed orders. The results here are for the one that is ferromagnetic, with a net moment of 7.00 μB per formula unit (μ₀M = 1.054 T). The pairs that Se bridges at over 140° are Eu–Se–Eu at 5.92 Å (141°). The moments within atomic spheres, whose radii are about 0.4 of each atom's shortest bond and so grow with it, are Eu 6.91 μB. r²SCAN's lowest order has no gap, so the orders were also searched in r²SCAN with a U, and its best with opposed spins was then relaxed in HSEsol, as were parallel spins. In HSEsol it lies 0.4 meV per Eu below them, which is too little to rank them. In r²SCAN itself, the best order with opposed spins lies 1.1 meV per Eu above parallel spins.", "HSEsol began from r²SCAN's result, and ran on a coarser k-mesh. r²SCAN makes this crystal a metal, unlike HSEsol, so it can't correct the energy for that mesh, which may leave it off by a few meV per atom.", "r²SCAN had relaxed the crystal to 26.12 Å³ per atom.", "Band gap (HSEsol): 0.62 eV, indirect, from the zone-boundary point k = (0, 0, 1) to a point near k = (0.26, 0.26, 0). Both edges belong to the majority spin. The least direct gap within one spin is 1.42 eV, at a point near k = (0.26, 0.26, 0). Here k is in the reciprocal axes of the conventional cell. On this structure r²SCAN has no gap."]}, "run_times": {"this_calculation": ["The learned potential PET-OMat, first guess at the structure, which DFT may not use (6 atoms): 10 s on 4 vCPUs (AMD EPYC).", "Our DFT code, r²SCAN single point, 13 runs (spin-polarised): from 7 s (6 atoms, 192 k-points, light settings) to 22 s (12 atoms, 96 k-points, light settings) on 4 vCPUs (AMD EPYC), summing to 3.1 min.", "Our DFT code, r²SCAN single point, 5 runs (12 atoms, spin-polarised): from 16 s (108 k-points, light settings) to 27 s (288 k-points) on 16 vCPUs, summing to 1.9 min.", "Our DFT code, r²SCAN relaxation (6 atoms, 7×7×7 k-mesh, spin-polarised, 6 steps): 9 s on 16 vCPUs (AMD EPYC).", "Our DFT code, r²SCAN+U single point, 11 runs (spin-polarised): from 7 s (12 atoms, 36 k-points, light settings) to 16 s (12 atoms, 128 k-points) on 4 vCPUs (AMD EPYC), summing to 1.9 min.", "Our DFT code, r²SCAN+U single point (12 atoms, 64 k-points, spin-polarised, light settings): 17 s on 16 vCPUs (AMD EPYC).", "Our DFT code, HSEsol single point, 2 runs (6 atoms, 128 k-points, spin-polarised): 70 to 72 s each on 16 vCPUs (AMD EPYC).", "Our DFT code, HSEsol single point, 4 runs (12 atoms, 64 k-points, spin-polarised): 2.2 to 3.5 min each on 32 vCPUs, summing to 12 min.", "Our DFT code, PBEsol+U single point, 8 runs (spin-polarised): from 4 s (6 atoms, 16 k-points) to 6 s (12 atoms, 8 k-points) on 4 vCPUs (AMD EPYC), summing to 40 s.", "Our DFT code, PBEsol+U search for the lowest filling of the orbitals, 4 runs (spin-polarised, light settings): from 4 s (6 atoms, 16 k-points) to 15 s (12 atoms, 8 k-points) on 4 vCPUs (AMD EPYC), summing to 37 s.", "Our DFT code, HSEsol relaxation, 2 runs (12 atoms, 64 k-points, spin-polarised, 5 steps): 6.8 to 12 min each on 32 vCPUs.", "Our DFT code, HSEsol relaxation (6 atoms, 128 k-points, spin-polarised, 4 steps): 5.8 min on 16 vCPUs (Intel Xeon).", "Our DFT code, r²SCAN single point with band energies, 2 runs (6 atoms, 576 k-points, spin-polarised): 16 s (bands at 145 k-points) and 28 s (bands at 425 k-points) on 16 vCPUs (Intel Xeon).", "Our DFT code, r²SCAN single point with band energies, 4 runs (6 atoms, 576 k-points, spin-polarised): from 14 s (bands at 15 k-points) to 19 s (bands at 16 k-points) on 4 vCPUs (AMD EPYC), summing to 63 s.", "Our DFT code, HSEsol single point with band energies, 2 runs (6 atoms, 5×5×5 k-mesh, bands at 5 k-points, spin-polarised): 93 s to 2.7 min each on 16 vCPUs.", "Together these used 21 vCPU-hours."]}}